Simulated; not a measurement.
{"formula": "PrAlGe", "space_group": "I4_1md", "property": "orbital make-up of the electronic states", "method": {"name": "r²SCAN, with Löwdin's projections of the states", "program": "our DFT code", "known_error": "In our tests on 61 crystals, our DFT code and VASP agreed within 0.05 eV on a centre and 1 point on a share nine times in ten, but another choice of orbitals often changes a share by 10 to 60% of itself, and typically moves a centre by 0.1 eV, or by 0.3 for an early metal's d and 0.7 for a metal's p."}, "notes": ["Our DFT code projects the states on free atoms' orbitals, made orthogonal by Löwdin's method, and our own script averages over energy, so counts and shares are approximate.", "A shell's centre is the mean energy of the middle 80% of its filled states, over all its element's atoms, and its marks are the means around their 10% and 90% points. Its count includes its share of the bonds, so a formally empty shell has one too.", "Energies are from the Fermi level, and states are counted down to −17 eV. A shell may have gaps between its marks, so its centre is a mean and needn't be a level. Weight in a distant band can pull a mark far out, and the centre too.", "Densities of states are of both spins, and are converged to about 5%, except beside narrow peaks and in dips. Those at the Fermi level are averaged over about 0.1 eV, so beside a steep edge they take in its tail.", "The rest of the states lies in shells that aren't named, such as most elements' outer s, or in no orbital, as between the atoms. Most metals' empty p shells aren't projected on, so their neighbours' counts and shares take in part of that weight.", "The d shell of Pr is wide enough to take in part of the neighbours' states, so its weight in the filled states and at the Fermi level can be too high.", "The remaining notes are on the crystal's structure and ground state.", "Pr is calculated as trivalent, with its 4f electrons held in the core, so their moment and levels are left out. Its PAW file is pslibrary's, regenerated with an added f projector that was set by agreement with VASP."], "structure": {"cell": {"a": 4.301, "c": 14.702}, "sites": [["Pr", "4a", 0, 0, 0], ["Al", "4a", 0, 0, 0.416], ["Ge", "4a", 0, 0, 0.5825]], "relaxed_in": "r²SCAN", "starting_structure": "a measured one from the Crystallography Open Database"}, "values": {"filled_shells": {"Pr 5d": {"electrons_per_atom": 2.3, "centre_eV": -2.25, "lower_mark_eV": -6.9, "upper_mark_eV": -0.5}, "Al 3p": {"electrons_per_atom": 2.0, "centre_eV": -3.64, "lower_mark_eV": -9.7, "upper_mark_eV": -1.1}, "Ge 4s": {"electrons_per_atom": 1.2, "centre_eV": -9.73, "lower_mark_eV": -10.5, "upper_mark_eV": -6.4}, "Ge 4p": {"electrons_per_atom": 3.0, "centre_eV": -3.38, "lower_mark_eV": -6.2, "upper_mark_eV": -1.6}}, "states_at_the_fermi_level_per_eV_per_atom": 0.058, "mean_states_per_eV_per_atom_in_ranges_from_the_fermi_level": {"−1.5 to 0 eV": 0.36, "−0.3 to 0 eV": 0.14, "0 to 0.3 eV": 0.1, "0 to 1.5 eV": 0.43}, "shares_at_the_fermi_level_percent": {"Pr 5d": 59, "Al 3p": 16, "Ge 4p": 15, "Ge 4s": 2, "the rest": 8}, "states_at_the_fermi_level_per_eV_per_atom_of_its_element": {"Pr 5d": 0.1, "Al 3p": 0.027, "Ge 4s": 0.004, "Ge 4p": 0.026}}, "ground_state": {"method": "r²SCAN", "program": "our DFT code", "energy_above_hull_meV_per_atom": 0, "magnetic_order_without_4f_moments": "none"}, "notes_on_the_results": {"notes": ["Within 1.5 eV of the Fermi level the density of states, per eV and atom and averaged over about 0.1 eV, is highest (0.72) at the lower end of that range. Within 1.5 eV of the Fermi level it is lowest (0.034) at +0.05 eV."]}, "run_times": {"this_property": ["Our DFT code, r²SCAN single point with density of states (6 atoms, 9×9×9 k-mesh, 16×16×16 k-mesh for the density of states): 24 s on 16 vCPUs (AMD EPYC)."]}}